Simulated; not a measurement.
{"formula": "TlTbSe2", "space_group": "R-3m", "property": "effective masses", "method": {"name": "r²SCAN+rVV10 without spin–orbit coupling or phonons, as the bare bands' conductivity masses, averaged over each edge's carriers at 300 K", "program": "Our DFT code and BoltzTraP2 26.3.1", "known_error": "We have no test with 4f electrons in the core, and in our tests against HSE06 with spin–orbit coupling, r²SCAN's mean masses were 8% off for the electrons of 12 semiconductors and 13% off for the holes of nine, which were mostly too light."}, "notes": ["A carrier's mass is the harmonic mean over directions.", "The distance to the next band is the least at one k-point, among the states within 0.1 eV of the edge.", "Spin–orbit coupling on its heavy atoms can change the masses markedly.", "Real 4f levels, which are left out, can lie within the gap, and then take the place of a band edge.", "Coordinates of k are in the reciprocal axes of the conventional cell.", "The remaining notes are on the crystal's structure and ground state.", "Tb is calculated as trivalent, with its 4f electrons held in the core, so their moment and levels are left out. Its PAW file is pslibrary's, regenerated with an added f projector that was set by agreement with VASP.", "The gap in r²SCAN+rVV10 is typically 20 to 30% too narrow, by our tests.", "The ground state's values with spin–orbit coupling are our DFT code's without it, plus the changes that VASP finds in r²SCAN, since our DFT code can't add it with our PAW files that hold 4f electrons in the core."], "values": {"electron_mass_mₑ": 0.71, "electron_masses_by_direction_mₑ": {"in the ab plane": 0.5, "along c": 5.7}, "electron_density_of_states_mass_mₑ": 3.4, "effective_density_of_conduction_states_at_300_K_per_cm3": 1.6e+20, "conduction_bottom_at": "zone-boundary point k = (0, 0.5, 1)", "distance_to_the_next_conduction_band_eV": 0.12, "hole_mass_mₑ": 0.28, "hole_masses_by_direction_mₑ": {"in the ab plane": 0.43, "along c": 0.16}, "hole_density_of_states_mass_mₑ": 0.3, "effective_density_of_valence_states_at_300_K_per_cm3": 4.2e+18, "valence_top_at": "zone-boundary point k = (0, 0, 1.5)", "distance_to_the_next_valence_band_eV": 1.01}, "structure": {"cell": {"a": 4.147, "c": 23.076}, "sites": [["Tl", "3a", 0, 0, 0], ["Tb", "3b", 0, 0, 0.5], ["Se", "6c", 0, 0, 0.2356]], "relaxed_in": "r²SCAN+rVV10", "starting_structure": "a calculated one from the Materials Project"}, "ground_state": {"method": "r²SCAN+rVV10", "program": "our DFT code", "energy_above_hull_meV_per_atom": 0, "magnetic_order_without_4f_moments": "none"}, "run_times": {"this_property": ["Our DFT code, r²SCAN+rVV10 single point with band energies, 7 runs (4 atoms, 100 k-points): from 5 s (bands at 58 k-points) to 12 s (bands at 320 k-points) on 4 vCPUs (AMD EPYC), summing to 60 s.", "BoltzTraP2, band interpolation and Boltzmann transport (4 atoms, 3 bands, 655 irreducible k-points): 51 s on 4 vCPUs (AMD EPYC).", "Together these used 7.4 vCPU-minutes."]}}